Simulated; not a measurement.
{"series": "Permittivity and gap: perovskite SrTiO₃ with n times 1 Ba for Sr, with its cations in a quasi-random order, as a (111) film at 0% biaxial strain", "what_changes": "the share", "about": "These values are gathered from the members' own records, and the series may have further members that aren't given here. A pair of members is compared in the methods that have both. The methods disagree on it if two put it in opposite orders, each by more than any stated margin, and it's otherwise too close to tell if one is within that margin. Signs are counted likewise. A percentage is null where the mean size is within the margin. Agreement between methods doesn't show that they're right.", "quantities": [{"quantity": "1000 over the static permittivity normal to the film", "methods_and_checks": [{"for": ["n = 0"], "about": "DFT in VASP at 0 K, in small ordered cells, from structures that the learned potential PET-MAD proposed. Each functional has its own relaxations. A ferroelectric cell's permittivity is that of one frozen domain. So a dopant or strain that makes it more polar can lower it here, and yet raise it at room temperature, by bringing the Curie point nearer. No such permittivity has a check against measurements. Of the checks against measurements that bear on such cells, r²SCAN+rVV10 passed 2 and missed 3, as the members' records say. Undoped SrTiO₃ is slightly ferroelectric here in r²SCAN+rVV10 and PBEsol, but not in the LDA, so a change that undoes this can raise its permittivity. The real crystal isn't polar even when cold, because of its ions' quantum motion, which is left out here."}, {"for": ["n = 1 in 4 formula units, Sr₃BaTi₄O₁₂", "n = 4 in 8 formula units, Sr₄Ba₄Ti₈O₂₄"], "about": "DFT in VASP at 0 K, in small ordered cells, from structures that the learned potential PET-MAD proposed. Each functional has its own relaxations. A ferroelectric cell's permittivity is that of one frozen domain. So a dopant or strain that makes it more polar can lower it here, and yet raise it at room temperature, by bringing the Curie point nearer. No such permittivity has a check against measurements. Of the checks against measurements that bear on such cells, r²SCAN+rVV10 passed 2 and missed 4, as the members' records say. It missed the check of changes with doping and alloying. A doped cell is one arrangement in one shape of cell, either of which can decide the sign of a change. Undoped SrTiO₃ is slightly ferroelectric here in r²SCAN+rVV10 and PBEsol, but not in the LDA, so a change that undoes this can raise its permittivity. The real crystal isn't polar even when cold, because of its ions' quantum motion, which is left out here."}], "members": [{"member": "n = 0", "note": "By formal charges, its ions' shifts give a polarisation in µC/cm² of 8.6 in r²SCAN+rVV10, 13.4 in PBEsol and 0 in the LDA. Its own record lists a doubt.", "r²SCAN+rVV10": 3.0, "PBEsol": 6.2, "LDA": 1.5}, {"member": "n = 1 in 4 formula units, Sr₃BaTi₄O₁₂", "note": "By formal charges, its ions' shifts give a polarisation in µC/cm² of 14.3 in r²SCAN+rVV10, 16.4 in PBEsol and 9.5 in the LDA. Its own record lists a doubt.", "r²SCAN+rVV10": 4.2, "PBEsol": 4.9, "LDA": 2.0}, {"member": "n = 4 in 8 formula units, Sr₄Ba₄Ti₈O₂₄", "note": "As the cell repeats, its added Ba atoms form an endless network of sites under 4 Å apart. By formal charges, its ions' shifts give a polarisation in µC/cm² of 17.9 in r²SCAN+rVV10, 18.6 in PBEsol and 12.5 in the LDA. Its own record lists a doubt.", "r²SCAN+rVV10": 7.8, "PBEsol": 7.5, "LDA": 3.7}], "agreement": {"margin": 0.3, "all methods": {"on_each_member's_sign": {"agree": 3, "disagree": 0}, "on_each_pair's_order": {"agree": 2, "disagree": 1}}, "PBEsol against r²SCAN+rVV10": {"on_each_member's_sign": {"agree": 3, "disagree": 0}, "on_each_pair's_order": {"agree": 2, "disagree": 1}, "mean_difference": 1.2, "mean_absolute_difference_as_percent_of_the_mean_size": 28.0, "mean_absolute_difference_in_changes_between_members_as_percent_of_their_mean_size": 72.9}, "LDA against r²SCAN+rVV10": {"on_each_member's_sign": {"agree": 3, "disagree": 0}, "on_each_pair's_order": {"agree": 3, "disagree": 0}, "mean_difference": -2.6, "mean_absolute_difference_as_percent_of_the_mean_size": 52.0, "mean_absolute_difference_in_changes_between_members_as_percent_of_their_mean_size": 54.2}}}, {"quantity": "1000 over the mean static permittivity", "methods_and_checks": [{"for": ["n = 0"], "about": "DFT in VASP at 0 K, in small ordered cells, from structures that the learned potential PET-MAD proposed. Each functional has its own relaxations. A ferroelectric cell's permittivity is that of one frozen domain. So a dopant or strain that makes it more polar can lower it here, and yet raise it at room temperature, by bringing the Curie point nearer. No such permittivity has a check against measurements. Of the checks against measurements that bear on such cells, r²SCAN+rVV10 passed 2 and missed 3, as the members' records say. Undoped SrTiO₃ is slightly ferroelectric here in r²SCAN+rVV10 and PBEsol, but not in the LDA, so a change that undoes this can raise its permittivity. The real crystal isn't polar even when cold, because of its ions' quantum motion, which is left out here."}, {"for": ["n = 1 in 4 formula units, Sr₃BaTi₄O₁₂", "n = 4 in 8 formula units, Sr₄Ba₄Ti₈O₂₄"], "about": "DFT in VASP at 0 K, in small ordered cells, from structures that the learned potential PET-MAD proposed. Each functional has its own relaxations. A ferroelectric cell's permittivity is that of one frozen domain. So a dopant or strain that makes it more polar can lower it here, and yet raise it at room temperature, by bringing the Curie point nearer. No such permittivity has a check against measurements. Of the checks against measurements that bear on such cells, r²SCAN+rVV10 passed 2 and missed 4, as the members' records say. It missed the check of changes with doping and alloying. A doped cell is one arrangement in one shape of cell, either of which can decide the sign of a change. Undoped SrTiO₃ is slightly ferroelectric here in r²SCAN+rVV10 and PBEsol, but not in the LDA, so a change that undoes this can raise its permittivity. The real crystal isn't polar even when cold, because of its ions' quantum motion, which is left out here."}], "members": [{"member": "n = 0", "note": "By formal charges, its ions' shifts give a polarisation in µC/cm² of 8.6 in r²SCAN+rVV10, 13.4 in PBEsol and 0 in the LDA. In r²SCAN+rVV10 a direction is too flat to resolve, so the value may be as low as 0. Its own record lists a doubt.", "r²SCAN+rVV10": 1.5, "PBEsol": 3.3, "LDA": 1.1}, {"member": "n = 1 in 4 formula units, Sr₃BaTi₄O₁₂", "note": "By formal charges, its ions' shifts give a polarisation in µC/cm² of 14.3 in r²SCAN+rVV10, 16.4 in PBEsol and 9.5 in the LDA. Its own record lists a doubt.", "r²SCAN+rVV10": 5.0, "PBEsol": 5.7, "LDA": 2.3}, {"member": "n = 4 in 8 formula units, Sr₄Ba₄Ti₈O₂₄", "note": "As the cell repeats, its added Ba atoms form an endless network of sites under 4 Å apart. By formal charges, its ions' shifts give a polarisation in µC/cm² of 17.9 in r²SCAN+rVV10, 18.6 in PBEsol and 12.5 in the LDA. Its own record lists a doubt.", "r²SCAN+rVV10": 9.1, "PBEsol": 8.8, "LDA": 4.3}], "agreement": {"margin": 0.3, "all methods": {"on_each_member's_sign": {"agree": 3, "disagree": 0}, "on_each_pair's_order": {"agree": 3, "disagree": 0}}, "PBEsol against r²SCAN+rVV10": {"on_each_member's_sign": {"agree": 3, "disagree": 0}, "on_each_pair's_order": {"agree": 3, "disagree": 0}, "mean_difference": 0.733, "mean_absolute_difference_as_percent_of_the_mean_size": 17.9, "mean_absolute_difference_in_changes_between_members_as_percent_of_their_mean_size": 27.6}, "LDA against r²SCAN+rVV10": {"on_each_member's_sign": {"agree": 3, "disagree": 0}, "on_each_pair's_order": {"agree": 3, "disagree": 0}, "mean_difference": -2.63, "mean_absolute_difference_as_percent_of_the_mean_size": 50.6, "mean_absolute_difference_in_changes_between_members_as_percent_of_their_mean_size": 57.9}}}, {"quantity": "the permittivity between fields of ±1 MV/cm normal to the film", "methods_and_checks": [{"for": ["n = 0"], "about": "DFT in VASP at 0 K, in small ordered cells, from structures that the learned potential PET-MAD proposed. Each functional has its own relaxations. Of the checks against measurements that bear on such cells, r²SCAN+rVV10 passed none and missed 1, as the members' records say."}, {"for": ["n = 1 in 4 formula units, Sr₃BaTi₄O₁₂", "n = 4 in 8 formula units, Sr₄Ba₄Ti₈O₂₄"], "about": "DFT in VASP at 0 K, in small ordered cells, from structures that the learned potential PET-MAD proposed. Each functional has its own relaxations. Of the checks against measurements that bear on such cells, r²SCAN+rVV10 passed none and missed 1, as the members' records say. A doped cell is one arrangement in one shape of cell, either of which can decide the sign of a change."}], "members": [{"member": "n = 0", "note": "The field switches it in r²SCAN+rVV10 and PBEsol. Its own record lists a doubt.", "r²SCAN+rVV10": 302.0, "PBEsol": 340.0, "LDA": 262.0}, {"member": "n = 1 in 4 formula units, Sr₃BaTi₄O₁₂", "note": "The field switches it in every functional. Its own record lists a doubt.", "r²SCAN+rVV10": 348.0, "PBEsol": 373.0, "LDA": 304.0}, {"member": "n = 4 in 8 formula units, Sr₄Ba₄Ti₈O₂₄", "note": "As the cell repeats, its added Ba atoms form an endless network of sites under 4 Å apart. The field switches it in every functional. Its own record lists a doubt.", "r²SCAN+rVV10": 393.0, "PBEsol": 403.0, "LDA": 331.0}], "agreement": {"margin": 9.9, "all methods": {"on_each_member's_sign": {"agree": 3, "disagree": 0}, "on_each_pair's_order": {"agree": 3, "disagree": 0}}, "PBEsol against r²SCAN+rVV10": {"on_each_member's_sign": {"agree": 3, "disagree": 0}, "on_each_pair's_order": {"agree": 3, "disagree": 0}, "mean_difference": 24.3, "mean_absolute_difference_as_percent_of_the_mean_size": 7.0, "mean_absolute_difference_in_changes_between_members_as_percent_of_their_mean_size": 30.8}, "LDA against r²SCAN+rVV10": {"on_each_member's_sign": {"agree": 3, "disagree": 0}, "on_each_pair's_order": {"agree": 3, "disagree": 0}, "mean_difference": -48.7, "mean_absolute_difference_as_percent_of_the_mean_size": 14.0, "mean_absolute_difference_in_changes_between_members_as_percent_of_their_mean_size": 24.2}}}, {"quantity": "the gap, in eV", "methods_and_checks": [{"for": ["n = 0"], "about": "DFT in VASP at 0 K, in small ordered cells, from structures that the learned potential PET-MAD proposed. Each functional has its own relaxations, but for the hybrids and any G₀W₀, which are on the r²SCAN+rVV10 structures. Of the checks against measurements that bear on such cells, HSE06 passed 1 and missed none, as the members' records say."}, {"for": ["n = 1 in 4 formula units, Sr₃BaTi₄O₁₂", "n = 4 in 8 formula units, Sr₄Ba₄Ti₈O₂₄"], "about": "DFT in VASP at 0 K, in small ordered cells, from structures that the learned potential PET-MAD proposed. Each functional has its own relaxations, but for the hybrids and any G₀W₀, which are on the r²SCAN+rVV10 structures. Of the checks against measurements that bear on such cells, HSE06 passed 1 and missed none, as the members' records say. A doped cell is one arrangement in one shape of cell, either of which can decide the sign of a change."}], "members": [{"member": "n = 0", "note": "Its own record lists a doubt.", "r²SCAN+rVV10": 2.39, "PBEsol": 2.11, "LDA": 1.97, "HSE06": 3.51, "dielectric-dependent hybrid": 3.43}, {"member": "n = 1 in 4 formula units, Sr₃BaTi₄O₁₂", "note": "Its own record lists a doubt.", "r²SCAN+rVV10": 2.4, "PBEsol": 2.02, "LDA": 1.9, "HSE06": 3.51, "dielectric-dependent hybrid": 3.45}, {"member": "n = 4 in 8 formula units, Sr₄Ba₄Ti₈O₂₄", "note": "As the cell repeats, its added Ba atoms form an endless network of sites under 4 Å apart. Its own record lists a doubt.", "r²SCAN+rVV10": 2.5, "PBEsol": 2.11, "LDA": 1.95, "HSE06": 3.61, "dielectric-dependent hybrid": 3.58}], "agreement": {"margin": 0.02, "all methods": {"on_each_member's_sign": {"agree": 3, "disagree": 0}, "on_each_pair's_order": {"agree": 1, "disagree": 0, "too_close_to_tell": 2}}, "PBEsol against r²SCAN+rVV10": {"on_each_member's_sign": {"agree": 3, "disagree": 0}, "on_each_pair's_order": {"agree": 1, "disagree": 0, "too_close_to_tell": 2}, "mean_difference": -0.35, "mean_absolute_difference_as_percent_of_the_mean_size": 14.4, "mean_absolute_difference_in_changes_between_members_as_percent_of_their_mean_size": 100.0}, "LDA against r²SCAN+rVV10": {"on_each_member's_sign": {"agree": 3, "disagree": 0}, "on_each_pair's_order": {"agree": 1, "disagree": 0, "too_close_to_tell": 2}, "mean_difference": -0.49, "mean_absolute_difference_as_percent_of_the_mean_size": 20.2, "mean_absolute_difference_in_changes_between_members_as_percent_of_their_mean_size": 118.2}, "HSE06 against r²SCAN+rVV10": {"on_each_member's_sign": {"agree": 3, "disagree": 0}, "on_each_pair's_order": {"agree": 2, "disagree": 0, "too_close_to_tell": 1}, "mean_difference": 1.11, "mean_absolute_difference_as_percent_of_the_mean_size": 45.8, "mean_absolute_difference_in_changes_between_members_as_percent_of_their_mean_size": 9.1}, "dielectric-dependent hybrid against r²SCAN+rVV10": {"on_each_member's_sign": {"agree": 3, "disagree": 0}, "on_each_pair's_order": {"agree": 2, "disagree": 0, "too_close_to_tell": 1}, "mean_difference": 1.06, "mean_absolute_difference_as_percent_of_the_mean_size": 43.5, "mean_absolute_difference_in_changes_between_members_as_percent_of_their_mean_size": 36.4}}}]}